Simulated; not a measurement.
{"formula": "La2Zr2O7", "space_group": "Fd-3m", "property": "a calculation that gave no result", "of": {"calculation": "band gap's change with temperature"}, "method": {"name": "the non-adiabatic theory of Allen, Heine and Cardona, with r²SCAN's electrons and harmonic phonons from displaced atoms in a supercell", "program": "VASP 6.6.1, and our DFT code for the ground state and the response to a field"}, "notes": ["The remaining notes are on the crystal's structure and ground state.", "The gap in r²SCAN is typically 20 to 30% too narrow, by our tests."], "caution": "The crystal's structure or ground state is in some doubt; see the notes after the results.", "structure": {"origin_choice": 2, "cell": {"a": 10.814}, "sites": [["La", "16c", 0, 0, 0], ["Zr", "16d", 0.5, 0.5, 0.5], ["O", "8a", 0.125, 0.125, 0.125], ["O", "48f", 0.4184, 0.125, 0.125]], "relaxed_in": "r²SCAN", "starting_structure": "a measured one from the Crystallography Open Database"}, "ground_state": {"method": "r²SCAN", "program": "our DFT code", "energy_above_hull_meV_per_atom": 0, "magnetic_order": "none"}, "notes_on_the_results": {"notes": ["In VASP's runs for the vibrations, its electrons didn't reach self-consistency within our tolerance and number of steps.", "The remaining notes are on the crystal's structure and ground state.", "Learned potentials relaxed some other structures of this formula and put them higher, and DFT didn't calculate them, so one may still be lower."]}, "run_times": {"this_calculation": ["Our DFT code, r²SCAN single point, 8 runs (22 atoms): from 9 s (3×3×3 k-mesh) to 12 s (5×5×5 k-mesh) on 4 vCPUs (AMD EPYC), summing to 87 s.", "Our DFT code, r²SCAN DFPT permittivity and Born charges with their ground state (22 atoms, 3×3×3 k-mesh, 3×3×3 k-mesh for the density and further k-points of its own for the field's response): 9 s on 16 vCPUs (AMD EPYC).", "The learned potential PET-MAD, relaxation, and quasi-harmonic phonons in supercells (22-atom unit cell): 2.4 min on 4 vCPUs (Intel Xeon).", "Our DFT code, r²SCAN single point with band energies, 7 runs (22 atoms, 3×3×3 k-mesh, bands at 8 k-points): 7 to 9 s each on 4 vCPUs (AMD EPYC), summing to 57 s.", "The learned potential PET-OMat, relaxation, and quasi-harmonic phonons in supercells (22-atom unit cell): 1.7 min on 4 vCPUs (Intel Xeon)."]}}